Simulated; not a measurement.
{"formula": "Sr4OCl6", "space_group": "P6_3mc", "property": "spontaneous polarisation and its reversal", "method": {"name": "r²SCAN+rVV10, by the Berry phase along a path from a relaxed non-polar structure, at 0 K", "program": "The DFT code, with our own scripts for that structure, the path, the branch and the barrier", "known_error": "In our tests on 22 ferroelectric phases, the polarisation at 0 K was typically 28% from the one measured at finite temperature and usually too high, by half or more in all five with barriers under 5 meV per atom. At worst it was 6.6 times the measured one in SrBi₂Ta₂O₉ and 3.5 times in Sn₂P₂S₆, or 1.9 and 2.3 times other published values, which we took up only after seeing those misses. No measurement tests the barrier or the field."}, "notes": ["The polarisation by this route is the change from the reference, a non-polar structure halfway to the reversed crystal, on the one branch that the Berry phase follows over 7 points of a path from there to the crystal, which are interpolated and not relaxed. It is the charge that this route carries, and one that moves other atoms, or turns whole molecules, can give another size or the opposite sign.", "The reference was relaxed with its symmetry held, and is given with its own axes, origin and order of sites.", "The shifts of the crystal's sites run from the reference to the crystal, and are measured from the mean of the O atoms.", "The reference is the top of the path. Another route could be easier.", "The ideal field comes from the path's steepest slope of the energy against the polarisation, with the whole crystal turning over at once. Real crystals switch at far lower fields, by moving the walls between domains, if they don't break down first.", "Of four far references that were found, DFT was given only the two that a learned potential, PET-OMat, chose after relaxing each itself. No value here is the potential's.", "References were sought only in the crystal's primitive cell. An antipolar order that needs a larger cell wasn't tried, and could lie far lower, even below the crystal.", "Beside a near reference, a far one is taken for the top of the polar well only where a firm path with a low barrier leads to it.", "The remaining notes are on the crystal's structure and ground state.", "The gap of a halide in r²SCAN+rVV10 is typically 25 to 35% too narrow, by our tests."], "caution": "Some of these results are doubtful; see the notes after them.", "values": {"spontaneous_polarisation_μC_per_cm2": null, "switching_barrier_upper_bound_meV_per_atom": 119, "polar_well_depth_upper_bound_meV_per_atom": 119, "ideal_switching_field_upper_bound_MV_per_cm": 252, "polarisation_by_this_route_μC_per_cm2": 4.6, "its_components_along_the_axes_μC_per_cm2": {"c": -4.6}, "quanta_between_branches_μC_per_cm2": {"c": 20.8}, "shifts_along_the_polarisation_Å": {"Sr1": -1.24, "Sr2": -0.75, "O": 0.0, "Cl1": -1.52, "Cl2": -1.02}, "reference_band_gap_eV": 3.8, "reference_energy_above_the_crystal_meV_per_atom": 119, "reference_structure": {"space_group": "P6_3/mmc", "cell": {"a": 9.704, "c": 6.552}, "sites": [["Sr", "2c", "1/3", "2/3", 0.25], ["Sr", "6h", 0.8038, 0.6076, 0.25], ["O", "2d", "1/3", "2/3", 0.75], ["Cl", "6g", 0.5, 0, 0], ["Cl", "6h", 0.1451, 0.2902, 0.25]]}}, "structure": {"cell": {"a": 9.436, "c": 7.162}, "sites": [["Sr", "2b", "1/3", "2/3", 0], ["Sr", "6c", 0.1964, 0.8036, 0.4313], ["O", "2b", "1/3", "2/3", 0.3271], ["Cl", "6c", 0.1401, 0.8599, 0.0387], ["Cl", "6c", 0.4672, 0.5328, 0.7196]], "relaxed_in": "r²SCAN+rVV10", "starting_structure": "a measured one from the Crystallography Open Database"}, "ground_state": {"method": "r²SCAN+rVV10", "program": "dft", "energy_above_hull_meV_per_atom": 0, "magnetic_order": "none"}, "notes_on_the_results": {"notes": ["The polarisation is given as this route's and not as the crystal's, since the route carries so little charge for its barrier that a field is unlikely to drive it.", "The path has a gap at every point that was calculated.", "The search went on to far references, which take a large shear, or a shift of over 1.2 Å for some atom or 0.56 Å as a root mean square. Their paths' values are printed only for comparison, since a real crystal may well not switch by so long a route.", "A far one, in space group Cmce, lies 204 meV per atom above the crystal. Its unrelaxed path's barrier is 204 meV per atom, and it carries 35.8 μC/cm².", "A far one, in space group C2/c, lies 77.2 meV per atom above the crystal. Its unrelaxed path's barrier is 303 meV per atom, and it carries 15.0 μC/cm²."]}, "run_times": {"this_property": ["r²SCAN+rVV10 relaxation, 6 runs (22 atoms): from 7 s (16 k-points, 2 steps) to 33 s (24 k-points, 18 steps) on 16 vCPUs (AMD EPYC), summing to 94 s.", "r²SCAN+rVV10 single point, 3 runs (22 atoms): from 10 s (96 k-points) to 13 s (75 k-points) on 16 vCPUs (AMD EPYC), summing to 36 s.", "r²SCAN+rVV10 single point with band energies, 5 runs (22 atoms): from 7 s (24 k-points, bands at 5 k-points) to 15 s (16 k-points, bands at 35 k-points) on 16 vCPUs (AMD EPYC), summing to 57 s.", "r²SCAN+rVV10 single point with band energies (22 atoms, 36 k-points, bands at 7 k-points): 20 s on 4 vCPUs (AMD EPYC).", "r²SCAN+rVV10 single point with Berry-phase polarisation, 17 runs (22 atoms, 36 k-points): 20 to 30 s each on 4 vCPUs (AMD EPYC), summing to 7.0 min.", "r²SCAN+rVV10 single point with Berry-phase polarisation, 10 runs (22 atoms, 36 k-points): 11 to 19 s each on 16 vCPUs, summing to 2.1 min.", "The learned potential PET-OMat, screening of polarisation-switching paths (22 atoms, 4 paths): 29 s on 4 vCPUs (AMD EPYC).", "Together these used 1.9 vCPU-hours."]}}